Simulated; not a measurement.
{"series": "Core levels after a step on α-cristobalite SiO₂(101) with 4.9 single silanols per nm²: first GaL₃ binds at O–H and loses L as HL; and in this step O₃ enters the grafted atom's bond to L", "what_changes": "the ligand L", "about": "These values are gathered from the members' own records, and the series may have further members that aren't given here. A pair of members is compared in the methods that have both. The methods disagree on it if two put it in opposite orders, each by more than any stated margin, and it's otherwise too close to tell if one is within that margin. Signs are counted likewise. A percentage is null where the mean size is within the margin. Agreement between methods doesn't show that they're right.", "quantities": [{"quantity": "Ga 2p3/2 binding energy from the clean face's vacuum level, in eV", "methods_and_checks": ["Plane-wave PAW DFT in VASP 6.6.1, as the difference of total energies with and without a core hole, corrected on a surface for the hole's periodic images. Each functional takes the same structure, which r²SCAN+rVV10 in our DFT code relaxed, mostly from a learned potential's proposal. Each element's binding energies are tied to one measured line, so the functionals' agreement on their size shows little, and it's their changes between members that test them. The runs have a frozen core, and on our test molecules r²SCAN's 2p shifts of Al, Si, P and S were on average 6 to 7% larger than all-electron PySCF's, by up to 0.6 eV, and some metals' were off by as large a share or more. A small shift whose initial- and final-state parts nearly cancel can be off by a larger one. A member with unlike atoms of an element gives the sort that its note names. Unless the quantity names an element, that atom can be of another element from one member to the next, as the one that binds comes first. Outside metals each face has its own zero, its vacuum level, so a change of binding energy between faces includes that of their potentials, and spectra wouldn't show it as it stands. Members can differ in their site and coverage, and their own records have the known errors."], "members": [{"member": "Et", "note": "2p3/2 of Ga in C4H10GaO3, bonded to O and C, and to 2 O of the surface; its sort is unchecked against measurements", "r²SCAN": 1123.35, "HSE06": 1123.47, "PBEsol": 1123.16}, {"member": "Me", "note": "2p3/2 of Ga in C2H6GaO3, bonded to O and C, and to 2 O of the surface; its sort is unchecked against measurements", "r²SCAN": 1123.49, "HSE06": 1123.6, "PBEsol": 1123.31}], "agreement": {"margin": 0.1, "all methods": {"on_each_member's_sign": {"agree": 2, "disagree": 0}, "on_each_pair's_order": {"agree": 1, "disagree": 0}}, "HSE06 against r²SCAN": {"on_each_member's_sign": {"agree": 2, "disagree": 0}, "on_each_pair's_order": {"agree": 1, "disagree": 0}, "mean_difference": 0.115, "mean_absolute_difference_as_percent_of_the_mean_size": 0.0, "mean_absolute_difference_in_changes_between_members_as_percent_of_their_mean_size": 7.1}, "PBEsol against r²SCAN": {"on_each_member's_sign": {"agree": 2, "disagree": 0}, "on_each_pair's_order": {"agree": 1, "disagree": 0}, "mean_difference": -0.185, "mean_absolute_difference_as_percent_of_the_mean_size": 0.0, "mean_absolute_difference_in_changes_between_members_as_percent_of_their_mean_size": 7.1}}}, {"quantity": "O 1s binding energy from the clean face's vacuum level, in eV", "methods_and_checks": ["Plane-wave PAW DFT in VASP 6.6.1, as the difference of total energies with and without a core hole, corrected on a surface for the hole's periodic images. Each functional takes the same structure, which r²SCAN+rVV10 in our DFT code relaxed, mostly from a learned potential's proposal. Each element's binding energies are tied to one measured line, so the functionals' agreement on their size shows little, and it's their changes between members that test them. The runs have a frozen core, and on our test molecules r²SCAN's 2p shifts of Al, Si, P and S were on average 6 to 7% larger than all-electron PySCF's, by up to 0.6 eV, and some metals' were off by as large a share or more. A small shift whose initial- and final-state parts nearly cancel can be off by a larger one. A member with unlike atoms of an element gives the sort that its note names. Unless the quantity names an element, that atom can be of another element from one member to the next, as the one that binds comes first. Outside metals each face has its own zero, its vacuum level, so a change of binding energy between faces includes that of their potentials, and spectra wouldn't show it as it stands. Members can differ in their site and coverage, and their own records have the known errors."], "members": [{"member": "Et", "note": "1s of O in C4H10GaO3, bonded to O and Ga; its sort is unchecked against measurements", "r²SCAN": 537.66, "HSE06": 537.77, "PBEsol": 537.71}, {"member": "Me", "note": "1s of O in C2H6GaO3, bonded to O and Ga; its sort is unchecked against measurements", "r²SCAN": 537.77, "HSE06": 537.87, "PBEsol": 537.83}], "agreement": {"margin": 0.1, "all methods": {"on_each_member's_sign": {"agree": 2, "disagree": 0}, "on_each_pair's_order": {"agree": 0, "disagree": 0, "too_close_to_tell": 1}}, "HSE06 against r²SCAN": {"on_each_member's_sign": {"agree": 2, "disagree": 0}, "on_each_pair's_order": {"agree": 0, "disagree": 0, "too_close_to_tell": 1}, "mean_difference": 0.105, "mean_absolute_difference_as_percent_of_the_mean_size": 0.0, "mean_absolute_difference_in_changes_between_members_as_percent_of_their_mean_size": 9.1}, "PBEsol against r²SCAN": {"on_each_member's_sign": {"agree": 2, "disagree": 0}, "on_each_pair's_order": {"agree": 1, "disagree": 0}, "mean_difference": 0.055, "mean_absolute_difference_as_percent_of_the_mean_size": 0.0, "mean_absolute_difference_in_changes_between_members_as_percent_of_their_mean_size": 9.1}}}, {"quantity": "C 1s binding energy from the clean face's vacuum level, in eV", "methods_and_checks": ["Plane-wave PAW DFT in VASP 6.6.1, as the difference of total energies with and without a core hole, corrected on a surface for the hole's periodic images. Each functional takes the same structure, which r²SCAN+rVV10 in our DFT code relaxed, mostly from a learned potential's proposal. Each element's binding energies are tied to one measured line, so the functionals' agreement on their size shows little, and it's their changes between members that test them. The runs have a frozen core, and on our test molecules r²SCAN's 2p shifts of Al, Si, P and S were on average 6 to 7% larger than all-electron PySCF's, by up to 0.6 eV, and some metals' were off by as large a share or more. A small shift whose initial- and final-state parts nearly cancel can be off by a larger one. A member with unlike atoms of an element gives the sort that its note names. Unless the quantity names an element, that atom can be of another element from one member to the next, as the one that binds comes first. Outside metals each face has its own zero, its vacuum level, so a change of binding energy between faces includes that of their potentials, and spectra wouldn't show it as it stands. Members can differ in their site and coverage, and their own records have the known errors."], "members": [{"member": "Et", "note": "1s of C in C4H10GaO3, bonded to 2 H, O and C; its sort is unchecked against measurements", "r²SCAN": 291.38, "HSE06": 291.44, "PBEsol": 291.32}, {"member": "Me", "note": "1s of C in C2H6GaO3, bonded to 3 H and O; its sort is unchecked against measurements", "r²SCAN": 291.53, "HSE06": 291.58, "PBEsol": 291.44}], "agreement": {"margin": 0.1, "all methods": {"on_each_member's_sign": {"agree": 2, "disagree": 0}, "on_each_pair's_order": {"agree": 1, "disagree": 0}}, "HSE06 against r²SCAN": {"on_each_member's_sign": {"agree": 2, "disagree": 0}, "on_each_pair's_order": {"agree": 1, "disagree": 0}, "mean_difference": 0.055, "mean_absolute_difference_as_percent_of_the_mean_size": 0.0, "mean_absolute_difference_in_changes_between_members_as_percent_of_their_mean_size": 6.7}, "PBEsol against r²SCAN": {"on_each_member's_sign": {"agree": 2, "disagree": 0}, "on_each_pair's_order": {"agree": 1, "disagree": 0}, "mean_difference": -0.075, "mean_absolute_difference_as_percent_of_the_mean_size": 0.0, "mean_absolute_difference_in_changes_between_members_as_percent_of_their_mean_size": 20.0}}}, {"quantity": "shift from the substrate's own line, of a surface atom that the species has changed, in eV", "methods_and_checks": ["Plane-wave PAW DFT in VASP 6.6.1, as the difference of total energies with and without a core hole, corrected on a surface for the hole's periodic images. Each functional takes the same structure, which r²SCAN+rVV10 in our DFT code relaxed, mostly from a learned potential's proposal. Each element's binding energies are tied to one measured line, so the functionals' agreement on their size shows little, and it's their changes between members that test them. The runs have a frozen core, and on our test molecules r²SCAN's 2p shifts of Al, Si, P and S were on average 6 to 7% larger than all-electron PySCF's, by up to 0.6 eV, and some metals' were off by as large a share or more. A small shift whose initial- and final-state parts nearly cancel can be off by a larger one. A member with unlike atoms of an element gives the sort that its note names. Unless the quantity names an element, that atom can be of another element from one member to the next, as the one that binds comes first. Outside metals each face has its own zero, its vacuum level, so a change of binding energy between faces includes that of their potentials, and spectra wouldn't show it as it stands. Members can differ in their site and coverage, and their own records have the known errors."], "members": [{"member": "Et", "note": "1s of surface O bonded to Si, and to Ga of the species; its sort is unchecked against measurements", "r²SCAN": -1.44, "HSE06": -1.44, "PBEsol": -1.37}, {"member": "Me", "note": "1s of surface O bonded to Si, and to Ga of the species; its sort is unchecked against measurements", "r²SCAN": -1.36, "HSE06": -1.35, "PBEsol": -1.29}], "agreement": {"margin": 0.1, "all methods": {"on_each_member's_sign": {"agree": 2, "disagree": 0}, "on_each_pair's_order": {"agree": 0, "disagree": 0, "too_close_to_tell": 1}}, "HSE06 against r²SCAN": {"on_each_member's_sign": {"agree": 2, "disagree": 0}, "on_each_pair's_order": {"agree": 0, "disagree": 0, "too_close_to_tell": 1}, "mean_difference": 0.005, "mean_absolute_difference_as_percent_of_the_mean_size": 0.4, "mean_absolute_difference_in_changes_between_members_as_percent_of_their_mean_size": null}, "PBEsol against r²SCAN": {"on_each_member's_sign": {"agree": 2, "disagree": 0}, "on_each_pair's_order": {"agree": 0, "disagree": 0, "too_close_to_tell": 1}, "mean_difference": 0.07, "mean_absolute_difference_as_percent_of_the_mean_size": 5.0, "mean_absolute_difference_in_changes_between_members_as_percent_of_their_mean_size": null}}}]}